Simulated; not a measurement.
{"formula": "C12H25NO5", "space_group": "P1", "property": "refractive index and optical absorption", "method": {"name": "r²SCAN+rVV10 by independent particles, moved to HSE06's gap, without excitons, local fields, phonons or spin–orbit coupling", "program": "dft", "known_error": "In our tests on three crystals of molecules or rare-gas atoms the refractive index was 6 to 9% too high, partly because their relaxed cells are denser than the measured ones."}, "notes": ["The onsets rest on HSE06's gap, which is too narrow in such crystals, and leave out excitons, which lower a real edge and so take back much of that error, or reverse it. In our two tests, that gap lay 0.3 and 0.4 eV above the measured edge of absorption.", "Coordinates of k are in the reciprocal axes of the conventional cell.", "The remaining notes are on the crystal's structure and ground state.", "In a crystal of molecules, the gap in r²SCAN+rVV10 was typically 35 to 45% narrower than by G₀W₀ in our tests."], "structure": {"cell": {"a": 6.086, "b": 7.546, "c": 7.886, "alpha": 102.24, "beta": 90.25, "gamma": 106.8}, "sites": [["C", "1a", 0, 0, 0], ["C", "1a", -0.0004, 0.9337, 0.6673], ["C", "1a", 0.03, 0.8647, 0.8338], ["C", "1a", 0.0477, 0.2894, 0.7311], ["C", "1a", 0.1394, 0.1294, 0.6395], ["C", "1a", 0.2611, 0.8233, 0.8484], ["C", "1a", 0.3986, 0.183, 0.6773], ["C", "1a", 0.4515, 0.7963, 0.3253], ["C", "1a", 0.501, 0.6226, 0.3685], ["C", "1a", 0.6236, 0.5296, 0.2218], ["C", "1a", 0.6758, 0.3639, 0.2727], ["C", "1a", 0.8376, 0.6762, 0.8143], ["H", "1a", 0.0268, 0.8263, 0.5588], ["H", "1a", 0.0737, 0.3115, 0.8716], ["H", "1a", 0.1371, 0.421, 0.6931], ["H", "1a", 0.1438, 0.1302, 0.0323], ["H", "1a", 0.1709, 0.0099, 0.3777], ["H", "1a", 0.175, 0.2411, 0.413], ["H", "1a", 0.1665, 0.5345, 0.3752], ["H", "1a", 0.2594, 0.7456, 0.9509], ["H", "1a", 0.2914, 0.7363, 0.7261], ["H", "1a", 0.4059, 0.9522, 0.8825], ["H", "1a", 0.4411, 0.2144, 0.817], ["H", "1a", 0.4688, 0.0698, 0.6145], ["H", "1a", 0.483, 0.3105, 0.6301], ["H", "1a", 0.5149, 0.4841, 0.1006], ["H", "1a", 0.5728, 0.091, 0.2434], ["H", "1a", 0.617, 0.6711, 0.4865], ["H", "1a", 0.6684, 0.6999, 0.8205], ["H", "1a", 0.7857, 0.6335, 0.2079], ["H", "1a", 0.8184, 0.9289, 0.6524], ["H", "1a", 0.8413, 0.5796, 0.6904], ["H", "1a", 0.8586, 0.6065, 0.9187], ["H", "1a", 0.8398, 0.0365, 0.9901], ["H", "1a", 0.8644, 0.2572, 0.697], ["H", "1a", 0.9276, 0.0676, 0.4079], ["H", "1a", 0.991, 0.9293, 0.1081], ["O", "1a", 0.2456, 0.7907, 0.3068], ["O", "1a", 0.2967, 0.4906, 0.4], ["O", "1a", 0.5356, 0.1971, 0.1954], ["O", "1a", 0.6249, 0.9335, 0.3133], ["O", "1a", 0.8307, 0.3849, 0.3815], ["N", "1a", 0.1011, 0.1123, 0.4456]], "relaxed_in": "r²SCAN+rVV10", "starting_structure": "a measured one from the Crystallography Open Database"}, "values": {"refractive_index_at_long_wavelengths": 1.56, "electronic_permittivity": 2.45, "refractive_index_at_589_nm": 1.58, "refractive_index_at_589_nm_by_polarisation": {"at 24° from c": 1.54, "at 7° from b": 1.58, "at 26° from a": 1.61}, "birefringence_at_long_wavelengths": 0.071, "birefringence_at_589_nm": 0.074, "abbe_number": 68, "onset_of_direct_absorption_at_1_per_μm_eV": 6.69, "onset_above_band_gap_eV": 0.18, "onset_of_direct_absorption_at_10_per_μm_eV": 6.73, "direct_absorption_at_589_nm_per_μm": 0, "efficiency_of_an_ideal_solar_cell_0.5_μm_thick_by_direct_absorption_percent": 0.0}, "ground_state": {"method": "r²SCAN+rVV10", "program": "dft", "energy_above_hull_meV_per_atom": 81, "magnetic_order": "none"}, "notes_on_the_results": {"notes": ["Every transition is moved up by 1.31 eV, which makes the least direct gap 6.69 eV, as in HSE06. The band gap in HSE06 is 6.51 eV, and without phonons nothing is absorbed between the two.", "The transition across r²SCAN+rVV10's least direct gap, at a point near k = (0.38, −0.39, 0.33), is weak: its Kane energy 2|p|²/m is 0.29 eV, as a mean over polarisations. The first transition at that point whose mean Kane energy is 1 eV or more lies 1.64 eV higher. But absorption is strong just above that gap, so the transition across the least direct gap doesn't describe the edge.", "Some polarisation reaches 1 per μm at 6.69 eV, and at 7.77 eV all of them do, a spread of 1.07 eV. The first polarisation lies at 30° from b and the last at 27° from c, 62° apart. In between, the strongest absorption falls back to 1.1 per μm, at 6.95 eV.", "Up to 14 eV, the mean ε₂, smoothed by 0.1 eV, has peaks of 0.72 at 7.6 eV and 1.4 at 8.2 eV."]}, "run_times": {"this_property": ["HSE06 single point with band energies (43 atoms, 18 k-points, bands at 7 k-points): 23 s on 16 vCPUs (AMD EPYC).", "r²SCAN+rVV10 single point with independent-particle optics (43 atoms, 60 k-points, 146 bands, k·p interpolation between the k-points): 39 s on 16 vCPUs (AMD EPYC).", "r²SCAN+rVV10 single point with independent-particle optics (43 atoms, 60 k-points, 1 k-point for the optics, 65 empty bands): 42 s on 16 vCPUs (AMD EPYC).", "Together these used 28 vCPU-minutes."]}}